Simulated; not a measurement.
{"formula": "LaZr8", "space_group": "I4/mmm", "property": "relaxed structure and formation energy", "method": {"name": "r²SCAN", "program": "dft", "known_error": "On alloys and other crystals with few anions or none in our tests, it missed measured formation enthalpies by 0.05 eV per atom and volumes by 1.5% on average. Its competing phases and elements may have used any of our builds. Put on one zero, their energies agreed within 0.13 meV per atom in nine of ten, but about one magnetic run in fifty ended in another state."}, "notes": ["A learned potential took the relaxation's first steps, and DFT finished it. No distortion of lower symmetry was looked for, except any that an order of spins or orbitals brings, so the crystal may be unstable against one.", "The hull is built from a list of measured and predicted phases of these elements, in the same method. Most of those were relaxed by a learned potential and then loosely by DFT, which in a few left the potential's cell as it was.", "In our tests the cohesive energies of 22 transition metals missed by 0.4 eV per atom on average, and a compound carries its elements' errors in proportion.", "The states at the Fermi level are averaged over about 0.1 eV.", "A label such as Zr1 counts that element's sites, in the structure's order.", "Our list of phases has no other structure of this formula, so none was compared."], "values": {"formation_energy_eV_per_atom": 0.124, "energy_above_hull_meV_per_atom": 124, "cohesive_energy_eV_per_atom": 5.37, "band_gap_eV": 0.0, "states_at_fermi_level_per_eV_per_atom": 1.42, "unenhanced_sommerfeld_coefficient_mJ_per_K2_per_mol_of_atoms": 3.36, "density_g_per_cm3": 6.59, "volume_Å3_per_atom": 24.33, "magnetic_order": "none", "dimensions_of_bonding": 3, "is_polar": false, "nearest_neighbours_Å": {"Zr–Zr": 3.11, "La–Zr": 3.3}, "neighbours": {"La": "12 Zr (8 at 3.30 and 4 at 3.33 Å) [cuboctahedron]", "Zr1": "10 Zr at 3.11 to 3.41 Å and 2 La at 3.30 Å [cuboctahedron]", "Zr2": "11 Zr at 3.19 to 3.26 Å and 1 La at 3.33 Å [cuboctahedron]"}, "lowest_mixture_of_other_formulas": [{"formula": "Zr", "share_of_atoms": 0.889}, {"formula": "La", "share_of_atoms": 0.111}], "energy_above_that_mixture_meV_per_atom": 124}, "structure": {"cell": {"a": 9.849, "c": 4.515}, "sites": [["La", "2a", 0, 0, 0], ["Zr", "8h", 0.327, 0.327, 0], ["Zr", "8i", 0.3378, 0, 0]], "relaxed_in": "r²SCAN", "before_relaxation": {"source": "a calculated one from the Alexandria database", "space_group": "I4/mmm", "cell": {"a": 9.801, "c": 4.537}, "sites": [["La", "2a", 0, 0, 0], ["Zr", "8h", 0.3278, 0.3278, 0], ["Zr", "8i", 0.3377, 0, 0]]}}, "notes_on_the_results": {"notes": ["The formation energy is relative to double hcp La and ω-Zr (lower in r²SCAN than its usual form).", "No lower state came from starting with parallel or opposed spins."]}, "run_times": {"relaxation_and_ground_state": ["The learned potential PET-MAD, first guess at the structure, which DFT may not use (9 atoms): 15 s on 4 vCPUs (Intel Xeon).", "r²SCAN single point, 14 runs: from 7 s (9 atoms, 160 k-points, light settings) to 23 s (18 atoms, 80 k-points, spin-polarised, light settings) on 4 vCPUs, summing to 3.7 min.", "r²SCAN single point, 3 runs (9 atoms, 160 k-points, spin-polarised, light settings): 9 to 18 s each on 16 vCPUs (AMD EPYC), summing to 41 s.", "r²SCAN relaxation (9 atoms, 160 k-points, 5 steps): 22 s on 4 vCPUs (AMD EPYC).", "r²SCAN single point with band energies (9 atoms, 192 k-points, bands at 129 k-points): 8 s on 16 vCPUs (AMD EPYC).", "Together these used 30 vCPU-minutes."]}}